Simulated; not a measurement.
{"formula": "Yb5CuSn3", "space_group": "P6_3/mcm", "property": "Bader charges", "method": {"name": "r²SCAN, with Bader's analysis of the density", "program": "our DFT code", "known_error": "In our tests on over 100 crystals, our DFT code's and VASP's mean charges of an element differed by 0.01 e in the median, and by about 0.3 e at most, in perchlorates, where our DFT code's match a calculation with all the electrons."}, "notes": ["Sites are numbered by element in the order of the structure's list, and are given only where an element's atoms differ by 0.05 e or more.", "A Bader charge is not an oxidation state: in a salt it's usually smaller, and in an alloy it also counts how the atoms share the space.", "Our own script averages the atoms' charges, and gives any maximum of the density on a bond between two like atoms of a non-metal or metalloid to those atoms.", "Electrons between the atoms, as in an electride, count as an atom's unless the density has a maximum there.", "The values leave out spin–orbit coupling.", "The remaining notes are on the crystal's structure and ground state.", "r²SCAN binds trivalent Yb too weakly, by about 0.6 eV for each Yb atom beyond its usual error, and divalent YbCl₂ by 0.4, in our tests against measurement. It also puts Yb's filled 4f levels too high, which narrows the gap of a compound of divalent Yb or closes it."], "caution": "The crystal's structure or ground state is in some doubt; see the notes after the results.", "structure": {"cell": {"a": 9.136, "c": 6.646}, "sites": [["Yb", "4d", "1/3", "2/3", 0], ["Yb", "6g", 0.2568, 0, 0.25], ["Cu", "2b", 0, 0, 0], ["Sn", "6g", 0.606, 0, 0.25]], "relaxed_in": "r²SCAN", "starting_structure": "a calculated one from the Materials Project"}, "values": {"mean_charges_e": {"Yb": 1.32, "Cu": -1.09, "Sn": -1.84}, "charges_of_unlike_sites_e": {"Yb1": 1.26, "Yb2": 1.36}, "mean_basin_volumes_Å3": {"Yb": 18.4, "Cu": 24.6, "Sn": 41.2}}, "ground_state": {"method": "r²SCAN", "program": "our DFT code", "energy_above_hull_meV_per_atom": 43, "magnetic_order": "antiferromagnetic", "kind_of_order_is_decided_in_this_method": false}, "notes_on_the_results": {"notes": ["The remaining notes are on the crystal's structure and ground state.", "The magnetic order is undecided, since the lowest states are too close to rank with confidence. DFT often gives a metal weak moments that the real one lacks, so this one's may not be real.", "Spin–orbit coupling takes the ground state's density of states at the Fermi level from 2.16 to 4.37 per eV per atom. So large a change may come from a sharp peak, and is then unreliable.", "Spin–orbit coupling takes the ground state's largest spin moment from 0.26 to 0.18 μB."]}, "run_times": {"this_property": ["Our DFT code, r²SCAN single point with Bader charges, with its SCF unconverged (36 atoms, 144 k-points, spin-polarised): 21 min on 32 vCPUs (AMD EPYC).", "Our DFT code, r²SCAN single point with Bader charges, out of memory (36 atoms, 144 k-points, spin-polarised): 3 s on 32 vCPUs (Intel Xeon).", "Our DFT code, r²SCAN single point with Bader charges (36 atoms, 144 k-points, spin-polarised): 23 min on 32 vCPUs (AMD EPYC).", "Together these used 23 vCPU-hours."]}}